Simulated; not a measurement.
{"formula": "RbAgMnBr6", "space_group": "P312", "property": "electric field gradients and quadrupole couplings", "method": {"name": "r²SCAN+U+rVV10 (U = 1.7 eV on Mn)", "program": "dft", "known_error": "In our tests on 74 crystals, none a known magnet or with a U, 83 quadrupole couplings lay typically 10% from the measured ones, but small ones can be far off, and in four salts with nearly degenerate d orbitals Fe's Mössbauer splittings were mostly 1.6 to 3 times too large."}, "notes": ["The gradients are for atoms at rest. Vzz is the tensor's principal value of largest size. A coupling is the size of eQVzz/h, for the isotope's tabulated quadrupole moment Q (Stone, IAEA, INDC(NDS)-0833, 2021).", "The gradients are those of the magnetic state, whose order, uneven filling of the orbitals or slight distortion can give a site a gradient or an asymmetry that the structure's symmetry forbids. Where it makes a site's atoms differ, the largest is given. An NQR line leaves out the hyperfine field of that order, which would split it.", "The remaining notes are on the crystal's structure and ground state.", "r²SCAN+U+rVV10 can choose the wrong magnetic order, or give one to a crystal that really has none."], "caution": "The crystal's structure or ground state is in some doubt; see the notes after the results.", "values": {"sites": {"Rb": {"Vzz_1e21_V_per_m2": -2.2, "asymmetry": 0.0, "isotope": "87Rb", "quadrupole_coupling_size_MHz": 7.1, "highest_NQR_line_MHz": 3.55}, "Ag": {"Vzz_1e21_V_per_m2": 1.16, "asymmetry": 0.0}, "Mn": {"Vzz_1e21_V_per_m2": -0.006, "asymmetry": 0.0, "isotope": "55Mn", "quadrupole_coupling_size_MHz": 0.05, "highest_NQR_line_MHz": 0.015}, "Br": {"Vzz_1e21_V_per_m2": 29.1, "asymmetry": 0.72, "Vzz_axis": "at 62° to its shortest bond (to Mn)", "isotope": "79Br", "quadrupole_coupling_size_MHz": 217, "highest_NQR_line_MHz": 118}}}, "structure": {"cell": {"a": 6.858, "c": 7.447}, "sites": [["Rb", "1a", 0, 0, 0], ["Ag", "1d", "1/3", "2/3", 0.5], ["Mn", "1f", "2/3", "1/3", 0.5], ["Br", "6l", 0.3774, 0.0034, 0.7081]], "relaxed_in": "r²SCAN+U+rVV10 (U = 1.7 eV on Mn)", "starting_structure": "a calculated one from the Alexandria database"}, "ground_state": {"method": "r²SCAN+U+rVV10", "program": "dft", "energy_above_hull_meV_per_atom": 109, "magnetic_order": "ferrimagnetic", "kind_of_order_is_decided_in_this_method": false}, "notes_on_the_results": {"notes": ["By Löwdin's projections, Br's p orbital along the axis of Vzz holds 1.66 electrons, and the two across it 1.91 each on average. These counts move charge from anions to cations, so they compare only between sites with like neighbours, and to about 0.03 electron. In our tests such counts followed large changes of a gradient, but not always those of about 10%.", "The remaining notes are on the crystal's structure and ground state.", "The magnetic order is undecided, since the lowest states are too close to rank with confidence.", "The electrons with a U may settle in several states, and this is the lowest that a search found in this cell.", "The crystal has moments on Ag, which has no U, and in our tests on such compounds so narrow a gap in r²SCAN+U+rVV10 was typically a seventh of HSE06's."]}, "run_times": {"this_property": ["r²SCAN+U+rVV10 single point with electric field gradients (9 atoms, 150 k-points, spin-polarised): 2.2 min on 4 vCPUs (Intel Xeon).", "r²SCAN+U+rVV10 single point (9 atoms, 150 k-points, spin-polarised): 5.0 min on 4 vCPUs (Intel Xeon).", "Together these used 29 vCPU-minutes."]}}